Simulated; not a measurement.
{"formula": "MgHf5Co6", "space_group": "Immm", "property": "orbital make-up of the electronic states", "method": {"name": "r²SCAN, with Löwdin's projections of the states", "program": "our DFT code", "known_error": "In our tests on 61 crystals, our DFT code and VASP agreed within 0.05 eV on a centre and 1 point on a share nine times in ten, but another choice of orbitals often changes a share by 10 to 60% of itself, and typically moves a centre by 0.1 eV, or by 0.3 for an early metal's d and 0.7 for a metal's p."}, "notes": ["Our DFT code projects the states on free atoms' orbitals, made orthogonal by Löwdin's method, and our own script averages over energy, so counts and shares are approximate.", "A shell's centre is the mean energy of the middle 80% of its filled states, over all its element's atoms, and its marks are the means around their 10% and 90% points. Its count includes its share of the bonds, so a formally empty shell has one too.", "Energies are from the Fermi level, and states are counted down to −12 eV, or −17 for Hf 5d. A shell may have gaps between its marks, so its centre is a mean and needn't be a level. Weight in a distant band can pull a mark far out, and the centre too.", "Densities of states are of both spins, and are converged to about 5%, except beside narrow peaks and in dips. Those at the Fermi level are averaged over about 0.1 eV, so beside a steep edge they take in its tail.", "The rest of the states lies in shells that aren't named, such as most elements' outer s, or in no orbital, as between the atoms. Most metals' empty p shells aren't projected on, so their neighbours' counts and shares take in part of that weight.", "These states are calculated without spin–orbit coupling, which would split Hf 5d.", "The remaining notes are on the crystal's structure and ground state.", "r²SCAN puts the magnetic metals Cr, Fe and Co too low in energy beside many of their compounds, so one that has been made can seem unstable, most of all where that element is among its competing phases.", "r²SCAN can give a metal moments that are too large, or that the real one lacks, and can choose the wrong order."], "structure": {"cell": {"a": 4.436, "b": 6.293, "c": 13.312}, "sites": [["Mg", "2a", 0, 0, 0], ["Hf", "2d", 0.5, 0, 0.5], ["Hf", "4i", 0, 0, 0.3317], ["Hf", "4j", 0.5, 0, 0.1599], ["Co", "4h", 0, 0.2377, 0.5], ["Co", "8l", 0, 0.2561, 0.1708]], "relaxed_in": "r²SCAN", "starting_structure": "a calculated one from the Alexandria database"}, "values": {"filled_shells": {"Hf 5d": {"electrons_per_atom": 3.2, "centre_eV": -2.53, "lower_mark_eV": -4.4, "upper_mark_eV": -0.8}, "Co 3d": {"electrons_per_atom": 7.8, "centre_eV": -2.18, "lower_mark_eV": -3.6, "upper_mark_eV": -1.1}}, "states_at_the_fermi_level_per_eV_per_atom": 0.32, "mean_states_per_eV_per_atom_in_ranges_from_the_fermi_level": {"−1.5 to 0 eV": 0.96, "−0.3 to 0 eV": 0.35, "0 to 0.3 eV": 0.32, "0 to 1.5 eV": 0.66}, "shares_at_the_fermi_level_percent": {"Hf 5d": 45, "Co 3d": 23, "the rest": 32}, "states_at_the_fermi_level_per_eV_per_atom_of_its_element": {"Hf 5d": 0.34, "Co 3d": 0.15}}, "ground_state": {"method": "r²SCAN", "program": "our DFT code", "energy_above_hull_meV_per_atom": 3, "magnetic_order": "ferromagnetic"}, "notes_on_the_results": {"notes": ["Within 1.5 eV of the Fermi level the density of states, per eV and atom and averaged over about 0.1 eV, is highest (1.85) at −1.35 eV. Within 1.5 eV of the Fermi level it is lowest (0.31) at +0.30 eV."]}, "run_times": {"this_property": ["Our DFT code, r²SCAN single point with density of states (12 atoms, 9×9×9 k-mesh, 16×16×16 k-mesh for the density of states, spin-polarised): 4.3 min on 16 vCPUs (Intel Xeon)."]}}